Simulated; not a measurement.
{"formula": "Sr3Ge2As4", "space_group": "C2/c", "property": "spin–orbit splittings at the band edges", "method": {"name": "r²SCAN with spin–orbit coupling", "program": "dft", "known_error": "In our tests on 11 semiconductors with no atom heavier than tellurium, r²SCAN's split-off energies were typically 5% under the measured ones (in Carrier and Wei, arXiv:cond-mat/0403409), while its gaps are usually too narrow, and its spin splittings have had only one test against measurement (Sakano et al., arXiv:1205.3005)."}, "notes": ["The bands, and so the gap, were made self-consistent with spin–orbit coupling, with no atom moved.", "The crystal has an inversion, which with time reversal keeps every level twofold, so no band's spins are split.", "Coordinates of k are in the reciprocal axes of the conventional cell."], "caution": "The crystal's structure or ground state is in some doubt; see the notes after the results.", "values": {"r²SCAN_gap_without_the_coupling_eV": 0.93, "r²SCAN_gap_with_the_coupling_eV": 0.91, "valence_top_at": "Γ", "conduction_bottom_at": "near k = (0.21, 0, 0.3)", "valence_spin_splitting_meV": 0, "valence_spin_splitting_coefficient_α_eV_Å": 0, "conduction_spin_splitting_meV": 0, "conduction_spin_splitting_coefficient_α_eV_Å": 0}, "structure": {"cell": {"a": 9.316, "b": 16.998, "c": 7.413, "beta": 122.3}, "sites": [["Sr", "4e", 0, 0.0601, 0.25], ["Sr", "4e", 0, 0.5652, 0.25], ["Sr", "4e", 0, 0.815, 0.25], ["Ge", "8f", 0.1551, 0.3231, 0.3445], ["As", "8f", 0.2459, 0.196, 0.2728], ["As", "8f", 0.2495, 0.4377, 0.2499]], "relaxed_in": "r²SCAN+rVV10", "starting_structure": "a guess, made by putting other elements into another crystal's structure, and relaxing or resizing it with learned potentials"}, "ground_state": {"method": "r²SCAN+rVV10", "program": "dft", "energy_above_hull_meV_per_atom": 11, "magnetic_order": "none"}, "notes_on_the_results": {"notes": ["Without the coupling, neither edge is a threefold level that lies clear of the other bands, so no split-off energy is given.", "The remaining notes are on the crystal's structure and ground state.", "The crystal lies 11 meV per atom above another structure of this formula, a measured one (COD 1528462) in space group P2_1/c.", "At its size, the gap in r²SCAN+rVV10 is typically 20 to 40% too narrow, by our tests, and can be under half the real one."]}, "run_times": {"this_property": ["r²SCAN single point (18 atoms, 3×3×3 k-mesh): 21 s on 4 vCPUs (Intel Xeon).", "r²SCAN single point (18 atoms, 90 k-points): 12 s on 16 vCPUs (AMD EPYC).", "r²SCAN single point with band energies, 3 runs (18 atoms, 48 k-points): from 9 s (bands at 15 k-points) to 20 s (bands at 97 k-points) on 16 vCPUs (AMD EPYC), summing to 44 s.", "r²SCAN+SOC single point with band energies (18 atoms, 36 k-points, with a search for the band edges over many further k-points): 28 s on 16 vCPUs (AMD EPYC).", "Together these used 24 vCPU-minutes."]}}